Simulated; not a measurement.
{"material": "HfO2 with Al on 12.5% of the cation sites and compensating vacancies on 3.12% of the O sites, with the dopants in quasi-random arrangement 3, stress-free", "series": ["HfO2 with 4 Al on cation sites and 2 anion vacancies, in a cell of 32 formula units, stress-free: the dopants' arrangement changes", "HfO2 with 2n Al on cation sites and n anion vacancies, in a cell of 32 formula units, with the dopants in quasi-random arrangement 3, stress-free: the number n changes", "HfO2 with 4 X on cation sites and 2 anion vacancies, in a cell of 32 formula units, with the dopants in quasi-random arrangement 3, stress-free: the element X changes"], "method": "Plane-wave PAW DFT in our DFT code, with static nuclei, in a neutral periodic cell of 32 formula units, Hf28Al4O62. Structures were searched with the learned potential PET-MAD, which also proposed the steps, and relaxed on r²SCAN+rVV10's forces at the k-point (¼, ¼, ¼). Values in r²SCAN, PBEsol and LDA are each relaxed again in that functional, on its own lattice, and HSE06's are single points on the r²SCAN+rVV10 structures. Energies, gaps and charges are taken on four k-points that include Γ, after a search for lower electronic states, which also tries spin in the main method, and in the others if the gap is narrow. A gap is between the last filled and the first empty level there, a defect's included. The smooth cutoff is centred at 570 eV, or 510 eV in HSE06. The cell's edges are free and its angles held. The polar phase's long axis is a, its polar and spacer layers alternate along b, and its polar axis is c. Space groups are those of the pure oxides. The starting state was tested for a plateau by relaxing its atoms further, towards 0.001 eV/Å, and then its cell if they moved, and any fall of over 0.5 meV per formula unit was kept. The reversed states and any minimum on a route weren't tested so. The cations are in one fixed quasi-random arrangement. Coordinations are Hoppe's effective ones, with their weighted bond lengths. The dopants' and vacancies' sites aren't searched again in the reversed state, so it can differ in energy. Uniform reversal is a climbing elastic band on which the rows of anions along c are held in step, as is the ions' net shift along a and b. The atoms are otherwise free. A barrier is its top over the starting state. That top wasn't tested for a second unstable direction, so a lower way may lie beside it. The polarisation is half the charge that a reversal moves along c, by Berry phases. Those phases, and the images' and the reversed state's energies, are at (¼, ¼, ¼). The steepest slope is the field along c at which the band's own path would run downhill throughout. Nothing is relaxed in a field, so it only estimates the intrinsic coercive field. Real films switch by nuclei and moving walls, at lower fields.", "known_errors": ["The checks against measurements give mean differences, for r²SCAN+rVV10 unless another method is named. Our marks were set beforehand. A value's is in brackets, and changes between compositions or stresses have to be within 50% of their size, with 80% going the right way.", "The polarisation by the tetragonal route, against spontaneous ones inferred from Y-doped HfO2 films: 12% off on 3 values (mark 20%). This met our marks.", "That polarisation, against √3 times the remanent one of (111) HfO2 films with Ce, Y or Zr: 2.1 times as large on 5 values (mark 20%); the changes are 46% off; 2 of 2 go the right way. This missed our marks. A remanent value counts only the part of a film that is polar and switches.", "The steepest slope of a uniform reversal's energy against its polarisation, on the route where it's least, against the coercive fields along c of (111) HfO2 films with Ce, Y or Zr: 7.7 times as large on 5 values (mark 50%). This missed our marks. Films switch by nuclei and moving walls.", "Barriers have no measured values. Other dopants weren't checked, nor the effects of vacancies or strain.", "VASP's r²SCAN+rVV10 differs by 4% on 22 barriers (of 74 meV per formula unit on average).", "In undoped crystals, on 24 barriers (of 106 meV per formula unit on average), the differences from the RPA are 5% for r²SCAN+rVV10, 7% for r²SCAN, 5% for PBEsol, 9% for LDA and 12% for HSE06.", "The free path is searched twice, the second time harder, and the lower sound one is kept. ", "Our DFT code warns that the Berry phases' mesh is coarse, but 2×2×4 k-points changed 15 polarisations by 0.3% at most.", "Another quasi-random arrangement of the dopants changed 48 uniform barriers by 11% on average, and 37 meV per formula unit at most."], "starting_state": {"r²SCAN+rVV10": {"a_b_c_A": [5.22, 4.98, 5.049], "volume_per_cation_site_A3": 32.82, "by_element": {"Al": {"coordination": 5.0, "bond_A": 1.883, "bader_charge_e": 2.59}, "Hf": {"coordination": 6.4, "bond_A": 2.114, "bader_charge_e": 2.73}, "O": {"coordination": 3.1, "bond_A": 2.077, "bader_charge_e": -1.4}}, "mean_anion_shifts_from_fluorite_A": {"tetragonal_along_a": 0.344, "polar_along_c": 0.175, "antipolar_along_c": 0.259}}, "gap_eV": {"r²SCAN+rVV10": 4.72, "HSE06": 5.85}}, "uniform_reversal": {"by the tetragonal structure": {"motion": "The threefold oxygens go back through their fluorite sites, and the same layers end polar.", "no_band_to_a_reversed_state": "In r²SCAN+rVV10 the reversed state relaxed to a structure nearer to the tetragonal phase. It ended 0.36 Å rms from the pure tetragonal phase, with 3 atoms over 0.7 Å from its sites, and 18% of the way to the polar phase.", "r²SCAN+rVV10": {"tetragonal_minimum": "a distorted one, in which only 24% of the Hf and Zr that could have eight bonds keep them", "anions'_mean_travel_against_the_cations_A": 0.151, "effective_charge_of_an_anion_over_that_travel_e": -1.93, "images": {"charge_switched_uC_per_cm2": [0.0, 5.2, 10.0, 13.8, 19.0, 23.7, 27.6], "energy_meV_per_formula_unit": [0.0, 3.5, 10.1, 13.1, 8.7, 1.2, -2.9], "largest_force_left_eV_per_A": 0.03}}, "top": {"r²SCAN+rVV10": {"a_b_c_A": [5.205, 5.001, 5.052], "volume_per_cation_site_A3": 32.88, "by_element": {"Al": {"coordination": 4.4, "bond_A": 1.847, "bader_charge_e": 2.59}, "Hf": {"coordination": 6.3, "bond_A": 2.113, "bader_charge_e": 2.73}, "O": {"coordination": 3.0, "bond_A": 2.071, "bader_charge_e": -1.4}}, "mean_anion_shifts_from_fluorite_A": {"tetragonal_along_a": 0.329, "polar_along_c": 0.098, "antipolar_along_c": 0.162}}, "gap_eV": {"r²SCAN+rVV10": 4.73, "HSE06": 5.86}}}, "with the layers changing roles": {"motion": "The spacer layers turn polar as the polar ones turn into spacers. Halfway is the Pbcn structure, or the tetragonal one where the antipolar shift vanishes.", "no_band_to_a_reversed_state": "In r²SCAN+rVV10 the reversed state relaxed to a structure nearer to the tetragonal phase. It ended 0.35 Å rms from the pure tetragonal phase, with 3 atoms over 0.7 Å from its sites, and 19% of the way to the antipolar phase."}, "across the cation planes": {"motion": "The threefold oxygens go on through a plane of cations, by the Pbcm structure. That moves charge the opposite way to the other two routes.", "no_band_to_a_reversed_state": "In r²SCAN+rVV10 the reversed state relaxed to a structure nearer to the tetragonal phase. It ended 0.37 Å rms from the pure tetragonal phase, with 2 atoms over 0.7 Å from its sites, and 30% of the way to the polar phase."}}, "run_times": ["tighter r²SCAN+rVV10 relaxations of the phases in our DFT code, 4 runs (94 atoms): 84 to 184 s each on 8 vCPUs (Intel Xeon).", "one route's r²SCAN+rVV10 relaxations and elastic bands in our DFT code, with starts and steps from PET-MAD, 3 runs (94 atoms): 601 to 1,389 s each on 8 vCPUs (Intel Xeon).", "r²SCAN+rVV10 single points in our DFT code, with a search for lower electronic states and Bader charges (94 atoms): 1,607 s on 8 vCPUs (Intel Xeon).", "the phases, bands and saddle relaxed again in r²SCAN, in our DFT code, with steps from PET-MAD (94 atoms): 312 s on 8 vCPUs (AMD EPYC).", "tighter r²SCAN relaxations of the phases in our DFT code (94 atoms): 476 s on 8 vCPUs (Intel Xeon).", "r²SCAN single points in our DFT code, with a search for lower electronic states (94 atoms): 467 s on 8 vCPUs (AMD EPYC).", "the phases, bands and saddle relaxed again in PBEsol, in our DFT code, with steps from PET-MAD (94 atoms): 151 s on 8 vCPUs (AMD EPYC).", "tighter PBEsol relaxations of the phases in our DFT code (94 atoms): 190 s on 8 vCPUs (AMD EPYC).", "PBEsol single points in our DFT code, with a search for lower electronic states (94 atoms): 299 s on 8 vCPUs (Intel Xeon).", "the phases, bands and saddle relaxed again in LDA, in our DFT code, with steps from PET-MAD (94 atoms): 190 s on 8 vCPUs (AMD EPYC).", "tighter LDA relaxations of the phases in our DFT code (94 atoms): 157 s on 8 vCPUs (AMD EPYC).", "LDA single points in our DFT code, with a search for lower electronic states (94 atoms): 217 s on 8 vCPUs (Intel Xeon).", "HSE06 single points in our DFT code, with a search for lower electronic states (94 atoms): 1,731 s on 16 vCPUs (AMD EPYC).", "r²SCAN+rVV10 single points in our DFT code, with a search for lower electronic states and Berry phases (94 atoms): 617 s on 8 vCPUs (Intel Xeon)."]}